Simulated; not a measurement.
{"formula": "K2GeAs2", "space_group": "Ibam", "property": "point defect", "of": {"defect": "As vacancy"}, "method": {"name": "r²SCAN+rVV10 supercell at one k-point, searched from several starting structures in PBEsol, corrected for its size, and set against HSE06's band edges", "program": "VASP 6.6.1, with our DFT code for the band edges and the permittivity, and pydefect 0.10.1 for the correction", "known_error": "Seven anion vacancies' levels were 0.6 eV from measured ones on average; formation energies were 0.5 eV off for Schottky and Frenkel pairs, nearly all in halides, and a like calculation of neutral oxygen vacancies was 0.8 eV off."}, "notes": ["Charges from +3 to −1 were calculated, in a supercell of 50 atoms whose images lie 12.3 Å apart. There, at one mean-value k-point, away from Γ, VASP relaxed 13 defect structures with PBEsol, and then, with r²SCAN+rVV10, the best at each charge that the defect held. A relaxation stops, often at its first step in the second functional, once it is predicted to gain under 4 meV more in the first or 8 meV in the second, and that gain is counted. One that runs out of steps may have up to 50 meV left. The size correction (after Kumagai and Oba) uses a static permittivity of 7.2 to 16.5 by axis."], "caution": "The crystal's structure or ground state is in some doubt; see the notes after the results.", "structure": {"cell": {"a": 6.957, "b": 13.291, "c": 6.528}, "sites": [["K", "8j", 0.1662, 0.3575, 0], ["Ge", "4a", 0, 0, 0.25], ["As", "8j", 0.1736, 0.1039, 0]], "relaxed_in": "r²SCAN+rVV10", "starting_structure": "a measured one from the Crystallography Open Database"}, "values": {"host_band_gap_eV": 1.57, "stable_charges": [1, 0, -1], "transition_levels": [{"charges": "+1/0", "above_valence_band_eV": 0.5, "below_conduction_band_eV": 1.07}, {"charges": "0/-1", "above_valence_band_eV": 0.86, "below_conduction_band_eV": 0.72}], "formation_energy_with_fermi_level_at_valence_band_top_eV": {"+3": 1.34, "+2": 0.78, "+1": 0.62, "0": 1.12, "-1": 1.98}, "formation_energy_with_fermi_level_in_mid_gap_eV": 1.12, "growth_for_these_energies": {"favours_the_defect": "most", "chemical_potentials_from_elements_at_0_K_eV": {"As": -0.71}, "in_equilibrium_with": ["elemental Ge", "solid K₅GeAs₃ from OQMD"]}, "opposite_growth": {"chemical_potentials_from_elements_at_0_K_eV": {"As": -0.23}, "in_equilibrium_with": ["solid K₂Ge₃As₃", "solid K₂As₃ (structure by analogy)"], "adds_to_formation_energy_eV": 0.47}, "unpaired_electrons": {"+1": 0, "0": 1, "-1": 0}, "capture_of_a_carrier": {"charge_before": -1, "captures": "hole", "zero_phonon_line_eV": 0.86, "relaxation_energy_eV": 0.26, "mean_phonon_energy_meV": 19, "huang_rhys_factor": 13.5, "classical_barrier_to_nonradiative_capture_eV": 0.34, "emission_peak_if_radiative_eV": 0.6, "emission_width_at_300_K_eV": 0.28}}, "ground_state": {"method": "r²SCAN+rVV10", "program": "our DFT code", "energy_above_hull_meV_per_atom": 0, "magnetic_order": "none"}, "notes_on_the_results": {"notes": ["Aligned by the mean electrostatic potential, HSE06's valence-band top lies 0.23 eV below r²SCAN+rVV10's, and its conduction-band bottom 0.26 eV above r²SCAN+rVV10's, whose gap is 1.09 eV with the supercell's settings. Unless it is said below, a deep level stays put while those edges move, so its depth changes by that edge's shift.", "At a charge of +1, its 2 nearest Ge (at first 2.46 Å away) move about 0.1 Å inwards. At a charge of 0, with one unpaired electron and 73% of the atoms' spin on two Ge and four As, its 2 nearest Ge (at first 2.46 Å away) move about 0.2 Å inwards. At a charge of −1, its 2 nearest Ge (at first 2.46 Å away) move about 0.3 Å inwards.", "At a charge of +3 it or the atoms near it can rearrange, but the best such structure that was found misses being stable by 0.72 eV where it comes nearest: its 2 nearest Ge (at first 2.46 Å away) move about 0.35 Å outwards.", "At a charge of −1 the defect can capture a hole from the valence-band top, which frees 0.86 eV. The atoms then move, by 4.1 amu^½ Å in mass-weighted distance, and give 0.26 eV to phonons, so the emission peaks at 0.60 eV. Of that relaxation, 0.10 eV is the correction for the cell's size, mostly for the ions' polarisation beyond it. The motion and its forces are only those within the cell. By the forces that set off that motion, the phonons' mean energy is 19 meV, and so the Huang–Rhys factor is 13. That makes the band 0.17 eV wide at half its height in the cold, and 0.28 eV at 300 K. The two states' parabolas cross 0.34 eV up, which is the classical barrier to capture without light. Any error in HSE06's gap passes into these energies. Stiff modes rule the phonons' mean energy, so the Huang–Rhys factor is a lower bound. In our tests in GaN, this method's emission peaks were 0.15 to 0.9 eV too low.", "The remaining notes are on the crystal's structure and ground state.", "At its size, the gap in r²SCAN+rVV10 is typically 20 to 40% too narrow, by our tests, and can be under half the real one."]}, "run_times": {"this_property": ["Our DFT code, r²SCAN single point, 2 runs (10 atoms): 6 s (32 k-points) and 16 s (128 k-points) on 4 vCPUs (AMD EPYC).", "Our DFT code, r²SCAN single point with band energies, 3 runs (10 atoms, 32 k-points): from 12 s (bands at 17 k-points) to 22 s (bands at 61 k-points) on 4 vCPUs (AMD EPYC), summing to 46 s.", "Our DFT code, HSE06 single point with band energies (10 atoms, 48 k-points, bands at 2 k-points): 22 min on 16 vCPUs (Intel Xeon).", "Our DFT code, r²SCAN single point with band energies (10 atoms, 75 k-points, bands at 4 k-points): 14 s on 4 vCPUs (Intel Xeon).", "Our DFT code, r²SCAN DFPT Γ-point phonons, permittivity and Born charges with their ground state (10 atoms, 75 k-points, further k-points of its own for the field's response): 53 s on 16 vCPUs (Intel Xeon).", "pydefect, finite-size charge corrections, 15 runs: 2 to 3 s each on 4 vCPUs (AMD EPYC), summing to 40 s.", "Its runs, timed or not, include those on the perfect crystal, and any on an element, but not those behind its hull of competing phases."]}}